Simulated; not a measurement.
{"formula": "Ti8NbMo2", "space_group": "C2/m", "property": "Bader charges", "method": {"name": "r²SCAN, with Bader's analysis of the density", "program": "our DFT code", "known_error": "In our tests on over 100 crystals, our DFT code's and VASP's mean charges of an element differed by 0.01 e in the median, and by about 0.3 e at most, in perchlorates, where our DFT code's match a calculation with all the electrons."}, "notes": ["Sites are numbered by element in the order of the structure's list, and are given only where an element's atoms differ by 0.05 e or more.", "A Bader charge is not an oxidation state: in a salt it's usually smaller, and in an alloy it also counts how the atoms share the space.", "Our own script averages the atoms' charges, and gives any maximum of the density on a bond between two like atoms of a non-metal or metalloid to those atoms.", "Electrons between the atoms, as in an electride, count as an atom's unless the density has a maximum there."], "caution": "The crystal's structure or ground state is in some doubt; see the notes after the results.", "structure": {"cell": {"a": 13.277, "b": 4.614, "c": 6.835, "beta": 117.47}, "sites": [["Ti", "4i", 0.1031, 0, 0.4623], ["Ti", "4i", 0.1849, 0, 0.9426], ["Ti", "4i", 0.3514, 0, 0.7928], ["Ti", "4i", 0.45, 0, 0.2674], ["Nb", "2a", 0, 0, 0], ["Mo", "4i", 0.28, 0, 0.3673]], "relaxed_in": "r²SCAN", "starting_structure": "a calculated one from the Alexandria database"}, "values": {"mean_charges_e": {"Ti": 0.65, "Nb": -1.39, "Mo": -1.92}, "charges_of_unlike_sites_e": {"Ti1": 0.76, "Ti2": 0.49, "Ti3": 0.79, "Ti4": 0.57}, "mean_basin_volumes_Å3": {"Ti": 13.7, "Nb": 26.1, "Mo": 25.1}}, "ground_state": {"method": "r²SCAN", "program": "our DFT code", "energy_above_hull_meV_per_atom": 52, "magnetic_order": "antiferromagnetic", "kind_of_order_is_decided_in_this_method": false}, "notes_on_the_results": {"notes": ["The remaining notes are on the crystal's structure and ground state.", "The magnetic order is undecided, since the lowest states are too close to rank with confidence. DFT often gives a metal weak moments that the real one lacks, so this one's may not be real."]}, "run_times": {"this_property": ["Our DFT code, r²SCAN single point with Bader charges (22 atoms, 288 k-points, spin-polarised): 2.6 min on 16 vCPUs (AMD EPYC)."]}}